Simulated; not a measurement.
{"formula": "Hf5Al2C3", "space_group": "R-3m", "property": "surface energy and work function", "of": {"face": "(0 1 -1 2)", "termination": "Al, with Hf at 0.68 Å, Hf at 1.20 Å, C at 1.49 Å and HfC at 2.28 Å beneath it as cut"}, "method": {"name": "r²SCAN on a slab", "program": "dft", "known_error": "In our r²SCAN tests, work functions were 0.2 eV too low on average and up to 0.7 (37 faces of 16 crystals), and five elements' mean surface energies within 21% of measurement; compounds' are untested."}, "notes": ["The surface stress is rough: in our test on one face of a metal, it went from 0.8 to 1.9 N/m with the mesh and the thickness.", "The cut isn't flat, but goes round some atoms.", "The cut breaks 28.6 Hf–Hf (3.13 to 3.28 Å), 10.7 Hf–C (2.23 to 2.34 Å), 7.2 Al–Al (3.28 Å) and 7.2 Hf–Al (3.00 to 3.01 Å) bonds per nm², for the two new faces together.", "The slab is bare and stoichiometric. A learned potential (PET-OMat) chose its cut and starting positions, from which r²SCAN relaxed it. A reconstruction may have been missed, and no other thickness was tried.", "The values leave out spin–orbit coupling."], "structure": {"cell": {"a": 3.275, "c": 50.915}, "sites": [["Hf", "3a", 0, 0, 0], ["Hf", "6c", 0, 0, 0.1912], ["Hf", "6c", 0, 0, 0.283], ["Al", "6c", 0, 0, 0.0964], ["C", "3b", 0, 0, 0.5], ["C", "6c", 0, 0, 0.3606]], "relaxed_in": "r²SCAN", "starting_structure": "a calculated one, made by putting other elements into a structure from the Materials Project or the Crystallography Open Database and relaxing it with the learned potential PET-OMat", "slab": {"atoms": 40, "thickness_A": 11.3, "surface_cell": {"a": 3.28, "b": 17.08, "gamma": 90.0}}}, "values": {"surface_energy_J_per_m2": 2.02, "work_function_eV": 3.79, "tensile_surface_stress_averaged_over_directions_N_per_m": 1.6, "outer_atoms_move_out_from_slab_middle_A": {"Al": -0.58}}, "ground_state": {"method": "r²SCAN", "program": "dft", "energy_above_hull_meV_per_atom": 10, "magnetic_order": "none"}, "run_times": {"this_property": ["The learned potential PET-OMat, first guess at the structure, which DFT may not use (10 atoms): 12 s on 4 vCPUs (AMD EPYC).", "The learned potential PET-OMat, screening and relaxations of candidate slabs, 3 runs (at most 112 atoms): from 78 s (1 face) to 4.4 min (14 faces) on 16 vCPUs (Intel Xeon), summing to 7.6 min.", "r²SCAN relaxation in a fixed cell, 2 runs (10 atoms, 121 k-points, cell with vacuum, 5 steps): 16 to 22 s each on 4 vCPUs (Intel Xeon 6975P-C).", "r²SCAN relaxation in a fixed cell, 2 runs (40 atoms, 33 k-points, cell with vacuum, 7 steps): 78 s to 3.6 min each on 16 vCPUs (AMD EPYC).", "r²SCAN single point, 6 runs: from 25 s (10 atoms, 289 k-points, cell with vacuum) to 3.6 min (40 atoms, 68 k-points, cell with vacuum) on 4 vCPUs, summing to 9.3 min.", "r²SCAN single point (40 atoms, 68 k-points, cell with vacuum): 3.1 min on 16 vCPUs (AMD EPYC).", "Together these used 4.8 vCPU-hours.", "These runs were for 4 cuts of its faces together."]}}